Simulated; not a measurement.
{"formula": "Co21B6Sb2", "space_group": "Fm-3m", "property": "shifts of the vibrations at Γ with pressure", "method": {"name": "harmonic modes at Γ, from force constants by displacements in r²SCAN, in cells with 2% less and more volume, with the shape and atoms relaxed, in the same magnetic order", "program": "Our DFT code for the force constants for the three cells and the bulk modulus for the crystal's structure, with our own scripts for the modes and their slopes", "known_error": "In our only test on a metal, Sb, the slope was nearly twice the measured one, while in 14 insulators without moments, half of 62 measured slopes, all under 10 cm⁻¹ per GPa, were met within 0.4. In a Co-rich magnet single modes, above all soft ones, can depend much on the PAW data, and differ much from VASP's."}, "notes": ["A Grüneisen parameter is −d ln ν/d ln V, and a slope is that times the frequency over the bulk modulus, both at zero pressure and 0 K.", "In our tests, two codes' Grüneisen parameters differed by up to 0.15 for lines above 170 cm⁻¹, and mostly by up to 0.4 for those from 90 to 150, and none under 90 was compared. For a line near 90 cm⁻¹ that pressure softens fast, they were −5.9 and −4.4.", "In our tests on 20 non-magnetic metals in r²SCAN, 1.5 times the k-points along each axis changed the highest line's Grüneisen parameter by 3% or less in 18, and by 10 and 14% in the other two.", "The k-points can move a metal's low modes far: in our tests a denser mesh raised one by half in one metal, and made a large imaginary one real in another.", "The values leave out spin–orbit coupling.", "The remaining notes are on the crystal's structure and ground state.", "r²SCAN puts the magnetic metals Cr, Fe and Co too low in energy beside many of their compounds, so one that has been made can seem unstable, most of all where that element is among its competing phases.", "r²SCAN can give a metal moments that are too large, or that the real one lacks, and can choose the wrong order."], "caution": "Some of these results are doubtful; see the notes after them.", "values": {"highest_mode_slope_cm-1_per_GPa": 4.4, "highest_mode_gruneisen_parameter": 1.61, "least_gruneisen_parameter_of_modes_from_50_cm-1": null, "modes": [{"frequency_cm-1": 100, "symmetry": "T2g", "allowed_in": "Raman", "gruneisen_parameter": 1.4, "slope_cm-1_per_GPa": 0.7, "kinetic_energy_and_motion": "Sb 67%, Co 33%"}, {"frequency_cm-1": 109, "symmetry": "T1u", "allowed_in": "infrared", "gruneisen_parameter": 1.6, "slope_cm-1_per_GPa": 0.8, "kinetic_energy_and_motion": "Co 81%, Sb 19%"}, {"frequency_cm-1": 143, "symmetry": "T1g", "allowed_in": "neither Raman nor infrared", "gruneisen_parameter": 2.0, "slope_cm-1_per_GPa": 1.3, "kinetic_energy_and_motion": "Co 97%"}, {"frequency_cm-1": 147, "symmetry": "T1u", "allowed_in": "infrared", "gruneisen_parameter": 2.1, "slope_cm-1_per_GPa": 1.5, "kinetic_energy_and_motion": "Co 51%, Sb 46%"}, {"frequency_cm-1": 150, "symmetry": "Eu", "allowed_in": "neither Raman nor infrared", "gruneisen_parameter": 2.1, "slope_cm-1_per_GPa": 1.5, "kinetic_energy_and_motion": "Co 100%"}, {"frequency_cm-1": 168, "symmetry": "T2u", "allowed_in": "neither Raman nor infrared", "gruneisen_parameter": 2.1, "slope_cm-1_per_GPa": 1.6, "kinetic_energy_and_motion": "Co 100%"}, {"frequency_cm-1": 172, "symmetry": "Eg", "allowed_in": "Raman", "gruneisen_parameter": null, "slope_cm-1_per_GPa": null, "kinetic_energy_and_motion": "Co 93%"}, {"frequency_cm-1": 189, "symmetry": "T2g", "allowed_in": "Raman", "gruneisen_parameter": 1.94, "slope_cm-1_per_GPa": 1.8, "kinetic_energy_and_motion": "Co 99%"}, {"frequency_cm-1": 189, "symmetry": "T1g", "allowed_in": "neither Raman nor infrared", "gruneisen_parameter": 1.64, "slope_cm-1_per_GPa": 1.5, "kinetic_energy_and_motion": "Co 96%"}, {"frequency_cm-1": 203, "symmetry": "T1u", "allowed_in": "infrared", "gruneisen_parameter": 1.92, "slope_cm-1_per_GPa": 1.9, "kinetic_energy_and_motion": "Co 97%"}, {"frequency_cm-1": 207, "symmetry": "A2u", "allowed_in": "neither Raman nor infrared", "gruneisen_parameter": 2.35, "slope_cm-1_per_GPa": 2.3, "kinetic_energy_and_motion": "Co 100%"}, {"frequency_cm-1": 207, "symmetry": "T1g", "allowed_in": "neither Raman nor infrared", "gruneisen_parameter": 2.93, "slope_cm-1_per_GPa": 2.9, "kinetic_energy_and_motion": "Co 98%"}, {"frequency_cm-1": 214, "symmetry": "T2u", "allowed_in": "neither Raman nor infrared", "gruneisen_parameter": 1.82, "slope_cm-1_per_GPa": 1.9, "kinetic_energy_and_motion": "Co 99%"}, {"frequency_cm-1": 224, "symmetry": "A2g", "allowed_in": "neither Raman nor infrared", "gruneisen_parameter": 2.06, "slope_cm-1_per_GPa": 2.2, "kinetic_energy_and_motion": "Co 100%"}, {"frequency_cm-1": 226, "symmetry": "A1g", "allowed_in": "Raman", "gruneisen_parameter": null, "slope_cm-1_per_GPa": null, "kinetic_energy_and_motion": "Co 97%"}, {"frequency_cm-1": 227, "symmetry": "Eu", "allowed_in": "neither Raman nor infrared", "gruneisen_parameter": 2.17, "slope_cm-1_per_GPa": 2.4, "kinetic_energy_and_motion": "Co 100%"}, {"frequency_cm-1": 233, "symmetry": "A2u", "allowed_in": "neither Raman nor infrared", "gruneisen_parameter": 3.89, "slope_cm-1_per_GPa": 4.3, "kinetic_energy_and_motion": "Co 100%"}, {"frequency_cm-1": 237, "symmetry": "Eg", "allowed_in": "Raman", "gruneisen_parameter": null, "slope_cm-1_per_GPa": null, "kinetic_energy_and_motion": "Co 97%"}, {"frequency_cm-1": 238, "symmetry": "T1u", "allowed_in": "infrared", "gruneisen_parameter": 3.1, "slope_cm-1_per_GPa": 3.5, "kinetic_energy_and_motion": "Co 97%"}, {"frequency_cm-1": 241, "symmetry": "T2g", "allowed_in": "Raman", "gruneisen_parameter": 1.61, "slope_cm-1_per_GPa": 1.9, "kinetic_energy_and_motion": "Co 95%"}, {"frequency_cm-1": 253, "symmetry": "T2g", "allowed_in": "Raman", "gruneisen_parameter": 1.74, "slope_cm-1_per_GPa": 2.1, "kinetic_energy_and_motion": "Co 83%, Sb 17%"}, {"frequency_cm-1": 267, "symmetry": "T1u", "allowed_in": "infrared", "gruneisen_parameter": 1.44, "slope_cm-1_per_GPa": 1.8, "kinetic_energy_and_motion": "Co 94%"}, {"frequency_cm-1": 274, "symmetry": "T2u", "allowed_in": "neither Raman nor infrared", "gruneisen_parameter": 1.68, "slope_cm-1_per_GPa": 2.2, "kinetic_energy_and_motion": "Co 93%"}, {"frequency_cm-1": 290, "symmetry": "T2g", "allowed_in": "Raman", "gruneisen_parameter": 2.07, "slope_cm-1_per_GPa": 2.9, "kinetic_energy_and_motion": "Co 89%"}, {"frequency_cm-1": 302, "symmetry": "A1g", "allowed_in": "Raman", "gruneisen_parameter": null, "slope_cm-1_per_GPa": null, "kinetic_energy_and_motion": "Co 98%"}, {"frequency_cm-1": 303, "symmetry": "Eg", "allowed_in": "Raman", "gruneisen_parameter": 1.37, "slope_cm-1_per_GPa": 2.0, "kinetic_energy_and_motion": "Co 97%"}, {"frequency_cm-1": 310, "symmetry": "T1u", "allowed_in": "infrared", "gruneisen_parameter": 1.78, "slope_cm-1_per_GPa": 2.6, "kinetic_energy_and_motion": "Co 86%"}, {"frequency_cm-1": 477, "symmetry": "T1u", "allowed_in": "infrared", "gruneisen_parameter": 2.72, "slope_cm-1_per_GPa": 6.2, "kinetic_energy_and_motion": "B 93%; stretches Co–B"}, {"frequency_cm-1": 489, "symmetry": "Eg", "allowed_in": "Raman", "gruneisen_parameter": 1.94, "slope_cm-1_per_GPa": 4.5, "kinetic_energy_and_motion": "B 88%; stretches Co–B"}, {"frequency_cm-1": 489, "symmetry": "A1g", "allowed_in": "Raman", "gruneisen_parameter": 2.86, "slope_cm-1_per_GPa": 6.7, "kinetic_energy_and_motion": "B 95%; stretches Co–B"}, {"frequency_cm-1": 549, "symmetry": "T2g", "allowed_in": "Raman", "gruneisen_parameter": 2.02, "slope_cm-1_per_GPa": 5.3, "kinetic_energy_and_motion": "B 98%; stretches Co–B"}, {"frequency_cm-1": 561, "symmetry": "T1u", "allowed_in": "infrared", "gruneisen_parameter": 2.07, "slope_cm-1_per_GPa": 5.5, "kinetic_energy_and_motion": "B 93%; stretches Co–B"}, {"frequency_cm-1": 565, "symmetry": "T1g", "allowed_in": "neither Raman nor infrared", "gruneisen_parameter": 1.43, "slope_cm-1_per_GPa": 3.9, "kinetic_energy_and_motion": "B 92%; stretches Co–B"}, {"frequency_cm-1": 575, "symmetry": "T2u", "allowed_in": "neither Raman nor infrared", "gruneisen_parameter": 1.61, "slope_cm-1_per_GPa": 4.4, "kinetic_energy_and_motion": "B 92%; stretches Co–B"}], "bulk_modulus_GPa": 209}, "structure": {"cell": {"a": 10.501}, "sites": [["Co", "4a", 0, 0, 0], ["Co", "32f", 0.3837, 0.3837, 0.3837], ["Co", "48h", 0, 0.1695, 0.1695], ["B", "24e", 0.2771, 0, 0], ["Sb", "8c", 0.25, 0.25, 0.25]], "relaxed_in": "r²SCAN", "starting_structure": "a measured one from the Crystallography Open Database"}, "ground_state": {"method": "r²SCAN", "program": "our DFT code", "energy_above_hull_meV_per_atom": 49, "magnetic_order": "ferromagnetic"}, "notes_on_the_results": {"notes": ["The lines at 172, 226, 237 and 302 cm⁻¹ move too unevenly on the two sides to have a single slope. Squeezing and stretching give Grüneisen parameters of −10.40 and −1.73 at 172 cm⁻¹; −0.38 and 0.98 at 226 cm⁻¹; −0.94 and 0.01 at 237 cm⁻¹; 1.30 and 2.21 at 302 cm⁻¹. Any other figure for such a line is the mean of the two sides', and counts as no value.", "If it's really a metal, free electrons largely hide the infrared lines.", "Its stability wasn't tested further by a spectrum from frozen waves.", "The structure was relaxed with older ones, and in this build has forces of up to 0.06 eV/Å, so relaxing it again could move the frequencies, and any shifts more.", "Our DFT code estimates that the displacements' finite size may move the frequencies by up to about 1%, so lines that are closer than that may be in the other order.", "Our DFT code warns that the open d shell makes at least one vibration anharmonic, so that its harmonic frequency may be far off, even at 0 K.", "The spins follow the vibrations here. Real ones may be too slow for that, which would raise some frequencies."]}, "run_times": {"this_property": ["Our DFT code, r²SCAN relaxation in a fixed cell, 3 runs (29 atoms, 7×7×7 k-mesh, spin-polarised): from 44 s (3 steps) to 93 s (4 steps) on 16 vCPUs (AMD EPYC), summing to 3.3 min.", "Our DFT code, r²SCAN finite-difference Γ-point phonons with their ground state, 2 runs (29 atoms, 7×7×7 k-mesh, spin-polarised): 35 to 48 min each on 60 vCPUs (Intel Xeon).", "Our DFT code, r²SCAN finite-difference Γ-point phonons with their ground state (29 atoms, 7×7×7 k-mesh, spin-polarised): 54 min on 16 vCPUs (Intel Xeon).", "Together these used 98 vCPU-hours."]}}